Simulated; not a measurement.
{"film": "NiSi", "face": "NiSi(111)", "precursor": "Ni(PF3)4", "co_reactants": ["SiH2Cl2"], "about": "A calculated cycle of thermal atomic layer deposition (ALD), in growth on one face of the film itself, so it says nothing of nucleation on another material. Its values are calculated, and use a measurement only where they say so. The precursor and the process may never have been tried, and volatility wasn't calculated. * marks an adsorbed species, (g) a gas and (s) a solid. Formulas show which atoms are joined, and no multiple bonds.", "caveat": "In rev-vdW-DF2's tests of this slab with Cl, CO and an adatom, a finer k-mesh than the energies' moved an energy of adsorption by up to 0.01 eV (0.8%), a wider cell (where the site was the same) by 0.009 eV (0.7%), and more held layers by 0.03 eV (2.3%), where the percentages are of those energies' mean size.", "series": ["Thermal ALD on NiSi(111) with SiH2Cl2, in which the metal's precursor changes", "Thermal ALD on NiSi(111) from Ni(PF3)4, in which the co-reactant changes", "Thermal ALD from Ni(PF3)4 and SiH2Cl2, in which the film or its face changes"], "conditions": "Ni(PF3)4 at 10 Pa for 2 s, then SiH2Cl2 at 100 Pa for 10 s, each followed by 5 s in vacuum.", "method": {"slab": "The slab was cut from the crystal at rev-vdW-DF2's lattice (a = 5.156, b = 3.364, c = 5.600 Å), and is 8.2 Å thick, with its lowest 57% of atoms held and Ni and Si outermost. In rev-vdW-DF2 it had the lowest surface energy, by only 1 to 3%, of 39 endings of 9 low-index faces that aren't polar, each in its smallest cell, at chemical potentials midway between those of the film's equilibria with its two neighbouring solids.", "dft": "Plane-wave PAW DFT in our DFT code. Each adsorbed fragment and each step was calculated alone on a slab about 11 to 14 Å wide. Learned potentials proposed poses and paths, and rev-vdW-DF2 gave the structures and the adsorbates' harmonic vibrations. r²SCAN+rVV10, optB88-vdW and RPBE are single points on those. optB88-vdW is close kin to rev-vdW-DF2, so their agreement shows little. RPBE has no dispersion, and can leave a molecule unbound on those structures, which acts as a false barrier to its landing, so its kinetics means little for bulky precursors.", "network": "The steps were listed by rule: the loss of each ligand, the scissions of small fragments, chosen transfers of H and of ligands, and the ways to volatile products. A step outside that list may be faster. A metal complex or silane that any of our cycles doses is taken only in the pose in which it lands, even where a step makes it on the face. Some have a form that is lower by 0.2 to about 2 eV, so such a step can be far too slow.", "rates": "Harmonic transition-state theory, on the adsorbates' own modes less a saddle's lowest, with those under 50 cm⁻¹ raised to that, and ideal gases with their full entropy. There's no tunnelling, and equivalent paths count once. Diffusion and a molecule's landing in its adsorbed state are assumed to have no barrier. An atom joins or leaves a solid, with no barrier, as a bare adatom. On a flat face a lone one usually lies well above the solid, so the last ligand may leave more easily at a real step or island. A metal atom can also do so with one of the face's O, as at a kink, and in a further run with one halogen. Either can give etching, which may or may not be real. Where DFT's layers of a compound film's own elements, or of Al or Zn, gather into islands, atoms also pass straight between those and the solids, which can speed etching as well as growth, though a step's values are a lone adatom's. Other atoms first have to leave theirs.", "simulation": "Our own mean-field rate equations, with 15 sites a nm² and nothing fitted to measurements, ran from the clean face for up to 100 cycles. Residues can go on building up for thousands, so even a growth that isn't marked as still changing may later fall, or stop. By-products never return, one with a metal, Si or B but no C or H leaves no faster than its vapour pressure in that functional allows (where it isn't also a reactant, and the calculated solids and 100 Pa of O2 can make it up; RPBE's is often many powers of ten above the others', and can give false etching), and the face keeps its structure. In a cycle, residues stay on top and block the face, and a solid that their chemical potentials favour is only noted. The precursor was also run by itself, on the steps that all its cycles on this face share, and once more with its metal's carbides, nitrides, oxides and phosphides free to grow and one atomic layer of the film within reach. Any carbon of its own can also become graphite, with no barrier, in a third such run, and in no other. In those three its own O, and its N except on a nitride, are crowded as its other fragments are. No other solid has a surface of its own, so the model can miss the growth of an oxide that ends a real window. The cycles ended sooner only where they repeated exactly, or were very slow to integrate. Any others are marked as still changing if their deposit varied by over 5% plus 0.005 atoms a nm² in the last 30, unless they swing. A swing's mean can depend on the time steps. The metal and each calculated compound of the film's two elements can grow, with no barrier to nucleation or to mixing, though a bare metal atom reaches a compound only through its pure solid, and one atomic layer of the earlier film can react in each cycle, or in the whole of a reactant's run by itself. Many windows rest on that depth. Si or B that nothing takes up stays adsorbed, so its dose limits itself by assumption. Bare foreign adatoms that are under 1e-20 a site name no solid, unless the face also holds islands of them, or bare carbon chains.", "crowding": "A fragment's binding weakens as in DFT's layers of it, or of one with the same two or more atoms other than H, and steeply beyond the densest, which a small cell can make too sharp for a large ligand. Any other, and NH3, is raised by the layer's spreading pressure times its van der Waals footprint, and if it's volatile by at most its binding. Any attraction in DFT's layers is left out, unless single atoms gather into islands. A gas with a calculated vapour pressure counts as volatile above 1e-4 Pa, a sharp switch that can itself start or stop the growth. Only this cycle's own layers lend their curves, so another cycle on this face may crowd the same fragment differently. A molecule that may lie on top of the layer takes almost no room, so one that evaporates slowly can pile up past a layer. A metal complex's saddle is raised as its reactants are, and any other by the mean of its two sides. There are no hydrogen bonds between unlike species, so NH3 and H2O are hindered too much. In 5678 of our rev-vdW-DF2 calculations of a fragment or a saddle in a layer of another, made after this rule was chosen, the mean rise was 0.52 eV, and 0.80 eV by this rule, whose mean error was 0.50 eV (77% of the rises' mean size). 40% of those layers were of O, CO, Cl or F, and 75% on pure metals. A full layer can jam, since a step's products need their whole size in it, which can give a false lack of growth. Growth can be very sensitive to those sizes: making one residue 7% smaller cut one cycle's a hundredfold, and giving fragments that differ only in H their own sizes, in place of one, moved some onsets by over 200 K, in several functionals alike. The model also assumes that H crowds only H, that bare metal atoms crowd only each other, that a co-reactant's own O, N, halogen, Si, B, Al or Zn species crowd only each other (but for O beside a halide or oxide precursor), and that all the rest crowd each other. In DFT's layers those groups do crowd each other. The assumption stands in for a real layer's defects and for reactions on top of it, so the groups' amounts can add up to more than a real face holds. One further run has a single group."}, "checks_against_measurements": ["This model missed our pass mark against published processes (70% of each outcome right, and temperatures within 50 K, better than guessing their median and 75% in order). So did an earlier version, whose cases guided its changes. It ran at its own doses, on flat faces, and is fitted to no case, but wasn't built blind to any. Growth counted, self-limited or not, at any temperature that the paper tried, unless one foreign solid stayed favoured. The figures are rev-vdW-DF2's. Its new cases are too few for a pass. Of 6 processes that grew the metal, it grew it in 3, but all of those are just old cases with one more dose. In 6 that grew an oxide or a nitride, it grew no metal, but nothing else either. For 7 precursors, its temperatures of decomposition were a mean 219 K from the published ones (42% of the absolute temperature; +162 K with its sign), or 120 K (23%; +40 K) if their carbon can become graphite, against 85 K for guessing their median. Many of the published ones are only upper bounds, and one is disputed. On the old cases, which are no test of the changes, it grew the metal in 19 of the 24 that did (RPBE in 4, and rev-vdW-DF2 in 2 if every adsorbate crowds every other), and wrongly in 3 of the 11 that didn't. It was off by 78 K (16%; +58 K) in 18 lowest reported temperatures of growth, against 47 K for guessing, and by 267 K (50%; +255 K) in 8 of decomposition, or 126 K (24%; +37 K) with graphite, against 86 K. Temperatures outside 50 to 650 °C count as those ends, and without graphite 9 of the 15 precursors didn't decompose below 650 °C. Most of the processes that grew the metal burn the ligands of Ru, Rh or Ir, and none confirms the model's growth from a chloride, or of a silicide or an aluminide.", "Against the tabulated enthalpies of 26 whole reactions of 12 precursors (halides, carbonyls and RuO₄), for each molecule of precursor, the mean absolute error was 1.57 eV (47% of the mean size) in rev-vdW-DF2, 1.59 (47%) in r²SCAN+rVV10, 1.94 (57%) in optB88-vdW and 1.76 (52%) in RPBE. Every one was too far uphill in every method, so the methods' spread doesn't show this error. VASP repeated three of them in all but RPBE, and was a further 0.05 to 0.36 eV uphill (2% to 13% of the error). In rev-vdW-DF2, 93 differences between them of over 0.3 eV (5.1 on average) were 15% off, and 95% had the right sign. So rev-vdW-DF2 missed our pass mark (0.5 eV and 15%). For 3 that burn two precursors' ligands, the mean absolute error was 5.53 eV (8.9% of the mean size) in rev-vdW-DF2, 4.46 (7.1%) in r²SCAN+rVV10, 5.67 (9.1%) in optB88-vdW and 4.88 (7.8%) in RPBE. So rev-vdW-DF2 missed our pass mark (the same).", "Against 15 barriers of small molecules on Ru, Rh, Ir and NiAl, derived from measurements (three are those of functionals that match molecular beams, one of them RPBE), the mean absolute error was 0.41 eV (46% of the mean size) in rev-vdW-DF2, 0.50 (55%) in r²SCAN+rVV10, 0.35 (39%) in optB88-vdW and 0.16 (18%) in RPBE. On average rev-vdW-DF2 put the 7 from the gas 0.56 eV (77%) too low, the 5 splittings on the surface 0.29 eV (31%) too low and the 3 recombinations 0.28 eV (22%) too high. In rev-vdW-DF2, 29 differences between them of over 0.2 eV (0.87 on average) were 58% off, and 86% had the right sign. So rev-vdW-DF2 missed our pass mark (0.2 eV and 25%, with differences under 50% off and 85% right in sign). RPBE met it. Trends between faces are barely tested. No measured case had a halogen, a precursor or a large ligand, or was on Mo or a silicide.", "Against 9 binding energies of H, O and small molecules on Ru, Rh and Ir, derived from measurements, the mean absolute error was 0.33 eV (29% of the mean size) in rev-vdW-DF2, 0.49 (43%) in r²SCAN+rVV10, 0.33 (29%) in optB88-vdW and 0.29 (25%) in RPBE. In rev-vdW-DF2, all of them were too strong. RPBE's error is mostly that of NH₃ and two alkanes, which it binds too weakly or not at all. In rev-vdW-DF2, 7 differences between them of over 0.2 eV (0.61 on average) were 25% off, and 100% had the right sign. So rev-vdW-DF2 missed our pass mark (0.2 eV and 25%, with differences under 50% off and 85% right in sign). Trends between faces are barely tested. No measured case had a halogen, a precursor or a large ligand, or was on Mo or a compound."], "this_network": {"fragments": 55, "steps": {"with a saddle": 61, "with no saddle on their lowest proposed path": 4, "with an estimated top": 2, "dropped, since a fragment of theirs falls apart by itself": 2}, "layers": 11}, "how_steps_are_given": "Each functional's list is the reaction energy and the barrier (electronic, in eV), and log10 of the rate constant per second at 200, 300 and 400 °C. All are for the bare face, and count from reactants that lie apart, so crowding changes them. A rate is the constant times each reactant's coverage, and a landing's is for one site at its dose's pressure. The bonds and the prefactor are rev-vdW-DF2's, and the prefactor goes with the electronic barrier at 300 °C. The lists of fastest steps rank only scissions, chosen transfers and desorption, and not additions or most other reverse steps, which may be faster.", "cycle": {"simulation": "rev-vdW-DF2's at 400 °C", "outcome": "no growth of NiSi", "route": "A closed route for one unit of film, which doesn't run at any useful rate. It's pieced together from the commonest steps in any of that simulation's cycles, with a preference for taking up a co-reactant and for ordinary by-products.", "net": {"reaction": "Ni(PF3)4(g) + SiH2Cl2(g) → NiSi(s) + 4 PF3(g) + 2 HCl(g)", "electronic energy, and free energy at 200, 300 and 400 °C with each gas at 1 bar, in eV": {"rev-vdW-DF2": [2.29, -0.85, -1.44, -2.03], "r²SCAN+rVV10": [3.16, 0.02, -0.57, -1.16], "optB88-vdW": [2.5, -0.64, -1.23, -1.81], "RPBE": [1.94, -1.2, -1.79, -2.38]}, "agreement": "The functionals agree on the sign at 300 °C, where they differ by up to 1.22 eV, or 97% of its mean size.", "by_other_methods": {"about": "Enthalpy at 298 K, partly from measurement. The gases and the solid's free atoms are in each method, in Gaussians, with rev-vdW-DF2's vibrations. The atoms condense by their elements' measured enthalpies of sublimation (CRC Handbook, 2000), and a compound forms from its elements in rev-vdW-DF2. It has no spin–orbit coupling, whose lowering of a heavy atom would put deposition further downhill. No rate or simulation uses it. Against the tabulated enthalpies of 12 reductions of gaseous halides and oxides by H₂, the mean absolute error was 0.46 eV (20% of the mean size) in ωB97M-V, 0.55 (23%) in ωB97M(2) and 0.35 (15%) in CCSD(T). So ωB97M-V missed our pass mark (0.5 eV and 15%). On the 26 reactions by which the slabs' methods were checked, the mean absolute error was 0.72 eV (21% of the mean size) in ωB97M-V, 0.85 (25%) in ωB97M(2) and 0.32 (9.4%) in CCSD(T). On the 3 that burn ligands, the mean absolute error was 1.68 eV (2.7% of the mean size) in ωB97M-V, 1.68 (2.7%) in ωB97M(2) and 0.32 (2.1%) in CCSD(T) (on the 1 that gave a value). No scored case had Rh or Ir. The double hybrid ωB97M(2) can break down on Ni and Co complexes: it gives 4.0 eV for Ni(CO)4 → Ni + 4 CO, over twice CCSD(T)'s 1.9. No scored case had Co.", "enthalpy_at_25_°C_eV": {"CCSD(T)": 2.14, "ωB97M-V": 1.44, "ωB97M(2)": 4.1}}}, "doses": [{"dose": "Ni(PF3)4", "sum": "Ni(PF3)4(g) + Si* → NiSi(s) + 4 PF3(g)", "steps": [{"step": "Ni(PF3)4(g) → Ni(PF3)4*", "rev-vdW-DF2": [-0.53, 0.0, 3.6, 3.6, 3.4], "r²SCAN+rVV10": [-0.63, 0.0, 3.6, 3.6, 3.5], "optB88-vdW": [-0.73, 0.0, 3.6, 3.6, 3.5], "RPBE": [0.25, 0.25, -3.7, -3.0, -2.5]}, {"step": "Ni(PF3)4* → Ni(PF3)3* + PF3*", "rev-vdW-DF2": [-1.17, 0.93, 1.8, 3.5, 4.6], "r²SCAN+rVV10": [-1.38, 0.93, 1.8, 3.5, 4.7], "optB88-vdW": [-1.05, 0.91, 1.9, 3.6, 4.8], "RPBE": [-0.45, 1.56, -5.0, -2.1, -0.1], "bonds_at_the_saddle": "Ni–P 2.29 Å", "log10_prefactor": 11.6}, {"step": "Ni(PF3)3* → Ni(PF3)2* + PF3*", "rev-vdW-DF2": [-0.6, 0.45, 7.2, 8.1, 8.7], "r²SCAN+rVV10": [-0.86, 0.4, 7.8, 8.6, 9.1], "optB88-vdW": [-0.46, 0.52, 6.5, 7.5, 8.2], "RPBE": [-0.45, 0.71, 4.5, 5.8, 6.7], "bonds_at_the_saddle": "Ni–P 3.79 Å", "log10_prefactor": 12.1}, {"step": "Ni(PF3)2* → Ni(PF3)* + PF3*", "rev-vdW-DF2": [-0.47, 0.39, 8.8, 9.5, 10.0], "r²SCAN+rVV10": [-0.45, 0.61, 6.5, 7.6, 8.4], "optB88-vdW": [-0.41, 0.38, 9.0, 9.7, 10.2], "RPBE": [-0.53, 0.44, 8.3, 9.1, 9.6], "bonds_at_the_saddle": "Ni–P 2.54 Å", "log10_prefactor": 13.0}, {"step": "Ni(PF3)* → Ni* + PF3*", "rev-vdW-DF2": [0.82, 0.94, 2.6, 4.3, 5.6], "r²SCAN+rVV10": [0.88, 1.02, 1.7, 3.6, 4.9], "optB88-vdW": [0.83, 0.95, 2.4, 4.2, 5.4], "RPBE": [0.87, 1.04, 1.5, 3.4, 4.8], "bonds_at_the_saddle": "Ni–P 2.26 Å", "log10_prefactor": 12.6}, {"step": "PF3* → PF3(g)", "times": "4", "rev-vdW-DF2": [0.84, 0.84, 8.5, 9.8, 10.7], "r²SCAN+rVV10": [1.15, 1.15, 5.2, 7.1, 8.4], "optB88-vdW": [0.81, 0.81, 8.8, 10.1, 10.9], "RPBE": [0.3, 0.3, 13.0, 13.1, 13.1], "log10_prefactor": 17.2}, {"step": "Ni* → Ni(s)", "reaction_energy_eV": {"rev-vdW-DF2": 0.51, "r²SCAN+rVV10": 0.51, "optB88-vdW": 0.49, "RPBE": 0.59}}, {"step": "Ni(s) + Si* → NiSi(s)", "reaction_energy_eV": {"rev-vdW-DF2": -0.52, "r²SCAN+rVV10": -0.36, "optB88-vdW": -0.51, "RPBE": -0.45}}]}, {"dose": "SiH2Cl2", "sum": "SiH2Cl2(g) → 2 HCl(g) + Si*", "steps": [{"step": "SiH2Cl2(g) → SiH2Cl2*", "rev-vdW-DF2": [-0.4, 0.0, 4.9, 4.9, 4.8], "r²SCAN+rVV10": [-0.42, 0.0, 4.9, 4.9, 4.8], "optB88-vdW": [-0.49, 0.0, 4.9, 4.9, 4.8], "RPBE": [0.21, 0.21, -0.5, 0.1, 0.6]}, {"step": "SiH2Cl2* → SiHCl2* + H*", "rev-vdW-DF2": [-1.27, 0.18, 9.8, 10.1, 10.3], "r²SCAN+rVV10": [-1.47, 0.16, 10.0, 10.3, 10.5], "optB88-vdW": [-1.24, 0.27, 8.9, 9.4, 9.7], "RPBE": [-1.21, 0.28, 8.8, 9.3, 9.6], "bonds_at_the_saddle": "Si–H 1.56 Å", "log10_prefactor": 11.7}, {"step": "SiHCl2* → SiCl2* + H*", "rev-vdW-DF2": [-0.55, 0.32, 9.9, 10.4, 10.7], "r²SCAN+rVV10": [-0.65, 0.34, 9.7, 10.3, 10.6], "optB88-vdW": [-0.5, 0.44, 8.7, 9.4, 9.9], "RPBE": [-0.51, 0.48, 8.3, 9.0, 9.6], "bonds_at_the_saddle": "Si–H 1.90 Å", "log10_prefactor": 13.2}, {"step": "SiCl2* → SiCl* + Cl*", "rev-vdW-DF2": [-0.84, 0.35, 8.6, 9.2, 9.7], "r²SCAN+rVV10": [-1.06, 0.34, 8.7, 9.3, 9.8], "optB88-vdW": [-0.74, 0.46, 7.4, 8.3, 8.9], "RPBE": [-0.78, 0.54, 6.5, 7.6, 8.2], "bonds_at_the_saddle": "Cl–Si 2.42 Å", "log10_prefactor": 12.3}, {"step": "SiCl* → Cl* + Si*", "rev-vdW-DF2": [-0.37, 0.65, 5.4, 6.6, 7.4], "r²SCAN+rVV10": [-0.43, 0.63, 5.6, 6.8, 7.6], "optB88-vdW": [-0.37, 0.72, 4.6, 5.9, 6.9], "RPBE": [-0.32, 0.76, 4.2, 5.6, 6.6], "bonds_at_the_saddle": "Si–Cl 2.78 Å", "log10_prefactor": 12.3}, {"step": "Cl* + H* → HCl*", "times": "2", "rev-vdW-DF2": [1.89, 1.94, -7.1, -3.6, -1.1], "r²SCAN+rVV10": [2.16, 2.17, -9.5, -5.6, -2.8], "optB88-vdW": [1.92, 2.02, -7.9, -4.3, -1.7], "RPBE": [1.82, 1.96, -7.3, -3.7, -1.2], "bonds_at_the_saddle": "Cl–H 1.40 Å", "log10_prefactor": 13.5}, {"step": "HCl* → HCl(g)", "times": "2", "rev-vdW-DF2": [0.28, 0.28, 11.5, 11.9, 12.1], "r²SCAN+rVV10": [0.29, 0.29, 11.3, 11.7, 12.0], "optB88-vdW": [0.31, 0.31, 11.2, 11.6, 11.9], "RPBE": [-0.04, 0.0, 13.0, 13.1, 13.1], "log10_prefactor": 14.3}]}]}, "competing_reactions": {"fastest_steps_of_each_reactant_and_ligand": {"Ni(PF3)4*": [{"step": "Ni(PF3)4* → Ni(PF3)4(g)", "rev-vdW-DF2": [0.53, 0.53, 12.0, 12.8, 13.1], "r²SCAN+rVV10": [0.63, 0.63, 10.9, 11.9, 12.5], "optB88-vdW": [0.73, 0.73, 9.8, 11.0, 11.8], "RPBE": [-0.25, 0.0, 13.0, 13.1, 13.1], "log10_prefactor": 17.4}, {"step": "Ni(PF3)4* → Ni(PF3)3* + PF3*", "values": "as above"}], "SiH2Cl2*": [{"step": "SiH2Cl2* → SiH2Cl2(g)", "rev-vdW-DF2": [0.4, 0.4, 12.0, 12.5, 12.9], "r²SCAN+rVV10": [0.42, 0.42, 11.8, 12.3, 12.7], "optB88-vdW": [0.49, 0.49, 11.0, 11.7, 12.2], "RPBE": [-0.21, 0.0, 13.0, 13.1, 13.1], "log10_prefactor": 16.0}, {"step": "SiH2Cl2* → SiHCl2* + H*", "values": "as above"}, {"step": "SiH2Cl2* → SiH2Cl* + Cl*", "note": "In DFT further bonds parted beyond its top.", "rev-vdW-DF2": [-1.33, 0.32, 8.8, 9.3, 9.7], "r²SCAN+rVV10": [-1.51, 0.27, 9.3, 9.8, 10.1], "optB88-vdW": [-1.31, 0.41, 7.9, 8.6, 9.1], "RPBE": [-1.21, 0.51, 6.8, 7.7, 8.3], "bonds_at_the_saddle": "Si–Cl 2.07 Å", "log10_prefactor": 12.2}], "PF3*": [{"step": "PF3* → PF3(g)", "values": "as above"}, {"step": "PF3* → PF2* + F*", "rev-vdW-DF2": [-1.1, 0.68, 5.7, 6.9, 7.8], "r²SCAN+rVV10": [-1.18, 0.76, 4.9, 6.2, 7.2], "optB88-vdW": [-1.13, 0.7, 5.5, 6.8, 7.7], "RPBE": [-1.11, 0.76, 4.9, 6.3, 7.2], "bonds_at_the_saddle": "P–F 1.96 Å", "log10_prefactor": 12.9}]}, "the_precursor_alone": {"about": "One dose and purge of the precursor on the clean face at 400 °C, in rev-vdW-DF2's simulation.", "gases_given_off_less_taken_up_per_nm2": {}, "left_on_each_nm2": {"Si*": 2.6, "Ni*": 1.2}}, "by_thermodynamics": {"about": "Each reactant's most favourable overall reaction by itself or with the film, whatever its rate, among the calculated solids and this network's gases, by rev-vdW-DF2's free energy at 300 °C.", "Ni(PF3)4": {"reaction": "3 NiSi(s) + Ni(PF3)4(g) → 2/3 Ni5P4(s) + 2/3 NiP2(s) + 3 SiF4(g)", "electronic energy, and free energy at 200, 300 and 400 °C with each gas at 1 bar, in eV": {"rev-vdW-DF2": [-8.94, -10.24, -10.48, -10.72], "r²SCAN+rVV10": [-9.4, -10.7, -10.94, -11.18], "optB88-vdW": [-9.22, -10.51, -10.76, -10.99], "RPBE": [-8.33, -9.62, -9.87, -10.1]}, "agreement": "The functionals agree on the sign at 300 °C, where they differ by up to 1.07 eV, or 10% of its mean size."}, "SiH2Cl2": {"reaction": "1/2 NiSi(s) + SiH2Cl2(g) → 1/2 NiSi2(s) + 1/2 SiCl4(g) + H2(g)", "electronic energy, and free energy at 200, 300 and 400 °C with each gas at 1 bar, in eV": {"rev-vdW-DF2": [-0.1, -0.29, -0.32, -0.35], "r²SCAN+rVV10": [-0.14, -0.33, -0.36, -0.39], "optB88-vdW": [-0.02, -0.21, -0.24, -0.28], "RPBE": [0.04, -0.15, -0.18, -0.21]}, "agreement": "The functionals agree on the sign at 300 °C, where they differ by up to 0.18 eV, or 65% of its mean size."}}, "decomposition_in_the_gas": {"method": "Single points in Gaussian bases in our DFT code, on PBE0-D3(BJ) structures, for the single steps that a search with the learned potential OrbMol-v2 found likeliest. Saddles have transition-state theory's rates, and bonds that break without one a ceiling, from rejoining at every collision. The rates are for 10 Pa of the vapour in 100 Pa of N2, and are forward ones alone, so less is lost where the products rejoin. Surfaces, chains and routes of several steps aren't counted, and can be far faster. Against 5 measured rates of silanes' and aluminium alkyls' eliminations at high pressure, the rates were off by a mean factor of 18.1 in ωB97M-V, 19.8 in PBE0-D3(BJ) and 86.0 in r²SCAN-D4. As free-energy barriers, in ωB97M-V, 8 differences between them of over 0.2 eV (0.68 on average) were 29% off, and 100% had the right sign. So ωB97M-V missed our pass mark (tenfold, with differences under 50% off and 85% right in sign). No transition metal's rate was checked, nor the slowing at low pressure. These rates aren't in the simulation.", "Ni(PF3)4": {"fastest_at_400_°C": "Ni(PF3)4 → Ni(PF3)3 + PF3", "log10 of a ceiling on the calculated channels' forward rate per second at 200, 300 and 400 °C": {"ωB97M-V": [4.4, 6.3, 6.7], "PBE0-D3(BJ)": [3.4, 6.0, 6.6], "r²SCAN-D4": [0.8, 4.1, 6.1], "ωB97M(2)": [-0.8, 2.8, 5.3], "CCSD(T)": [2.4, 5.4, 6.5]}}, "SiH2Cl2": {"fastest_at_400_°C": "SiH2Cl2 → SiHCl + HCl", "log10 of the calculated channels' forward rate per second at 200, 300 and 400 °C": {"ωB97M-V": [-18.9, -13.3, -9.4], "PBE0-D3(BJ)": [-17.4, -12.1, -8.4], "r²SCAN-D4": [-18.2, -12.7, -8.9], "ωB97M(2)": [-19.7, -14.0, -10.0], "CCSD(T)": [-19.3, -13.6, -9.7]}}}}, "simulated_growth": {"about": "Simulated every 25 °C. Growth is the metal's atoms a nm² in the last cycle, and counts from 0.15. It's unlimited, as in chemical vapour deposition, if it's over 30 or if a dose of the precursor by itself still deposits over a quarter as much after 200 to 1,900 s of it, on the shared steps, which lack any traps or routes that this cycle's add. That deposit may then still be changing, by tenfold or more. What one reactant deposits otherwise is named at about that share, and etching is a net loss of the metal. Such rates assume an endless supply of gas. Self-limited growth needn't be saturated, since the cycle may clear the residues that stop a reactant by itself. A window is where growth is self-limited, the metal's share of the deposit is within 9 at.% of the film's, the precursor doesn't go on depositing with its residues, and no foreign solid is named. One is named only if it's favoured at the end of every dose (in unlimited growth, of the precursor's), among the elements and the incomplete set of compounds, nearly all binary, that were calculated. The face also has to hold over one atom a nm² of each of its foreign elements, even if only in whole ligands, so a solid may be favoured within a window too. Of several, the one that gains most for each of its atoms is named, though another may be more stable. All four functionals put every checked deposition from a halide, a carbonyl or RuO4 too far uphill, by about half of its enthalpy's mean size, so a lack of growth, or etching, may be false even where they agree.", "rev-vdW-DF2": {"outcomes": {"50 to 650 °C": "no growth of NiSi"}, "°C": [100, 150, 200, 250, 300, 350, 400], "Ni in a cycle": [0, 0, 0, 0, 0, 0, 0], "Si in a cycle": [-0.0067, 0, 0, 0, 0, 0.0064, 0.032], "Ni from the precursor alone": [0, 0, 0, 0, 0, 0, 0], "still_changing_in_the_last_cycle": "375 and 500 to 625 °C", "where_the_film_loses_almost_only_Si,_which_can't_last": "100 °C", "at_400_°C_where_the_cycles_give_no_growth": {"left_on_each_nm2": {"Si*": 2.6}, "most_limiting_step": "Ni(PF3)4* → Ni(PF3)3* + PF3*, in the dose and purge of Ni(PF3)4. Its barrier on the bare face is 0.93 eV. Made ten times faster both ways, it raises the growth a few cycles later from 0.00024 to 0.0023, the most of 15 tried that pile up no residue. Over the last 20 of 200 more cycles the mean growth is 0.0023 with that haste, and 0.00025 without."}}, "r²SCAN+rVV10": {"outcomes": {"50 to 650 °C": "no growth of NiSi"}, "°C": [100, 150, 200, 250, 300, 350, 400], "Ni in a cycle": [0, 0, 0, 0, 0, 0, 0], "Si in a cycle": [0, 0, 0, 0, 0, 0.0056, 0.027], "Ni from the precursor alone": [0, 0, 0, 0, 0, 0, 0], "still_changing_in_the_last_cycle": "425 to 450 °C", "at_400_°C_where_the_cycles_give_no_growth": {"left_on_each_nm2": {"Cl*": 3.2, "SiCl*": 0.53, "Si*": 0.42, "F*": 0.086}, "most_limiting_step": "Ni(PF3)4* → Ni(PF3)3* + PF3*, in the dose and purge of Ni(PF3)4. Its barrier on the bare face is 0.93 eV. Made ten times faster both ways, it raises the growth a few cycles later from 0.0013 to 0.012, the most of 21 tried that pile up no residue. Over the last 20 of 200 more cycles the mean growth is 0.0053 with that haste, and 0.0012 without."}}, "optB88-vdW": {"outcomes": {"50 to 650 °C": "no growth of NiSi"}, "°C": [100, 150, 200, 250, 300, 350, 400], "Ni in a cycle": [0, 0, 0, 0, 0, 0.007, 0.011], "Si in a cycle": [0, 0, 0, 0, 0, 0.007, 0.012], "Ni from the precursor alone": [0, 0, 0, 0, 0, 0.0054, 0.008], "at_400_°C_where_the_cycles_give_no_growth": {"left_on_each_nm2": {"Si*": 2.3, "Cl*": 0.44, "Ni*": 0.12}, "most_limiting_step": "Ni(PF3)4* → Ni(PF3)3* + PF3*, in the dose and purge of Ni(PF3)4. Its barrier on the bare face is 0.91 eV. Made ten times faster both ways, it raises the growth a few cycles later from 0.011 to 0.091, the most of 15 tried that pile up no residue. Over the last 20 of 200 more cycles the mean growth is 0.087 with that haste, and 0.01 without."}}, "RPBE": {"outcomes": {"50 to 650 °C": "no growth of NiSi"}, "°C": [100, 150, 200, 250, 300, 350, 400], "Ni in a cycle": [0, 0, 0, 0, 0, 0, 0], "Si in a cycle": [0, 0, 0, 0, 0, 0, 0], "Ni from the precursor alone": [0, 0, 0, 0, 0, 0, 0], "at_400_°C_where_the_cycles_give_no_growth": {"left_on_each_nm2": {"Si*": 2.6, "Ni*": 2.1}, "most_limiting_step": "SiH2Cl2* → SiHCl2* + H*, in the dose and purge of SiH2Cl2. Its barrier on the bare face is 0.28 eV. Made ten times faster both ways, it raises the growth a few cycles later from 4.3e-07 to 4.4e-06, the most of 13 tried that pile up no residue. Over the last 20 of 200 more cycles the mean growth is 4.3e-06 with that haste, and 4.3e-07 without."}}, "rev-vdW-DF2, if every adsorbate crowds every other": {"50 to 650 °C": "no growth of NiSi"}, "rev-vdW-DF2, if a metal atom can join or leave the film with one halogen, as at a kink": {"50 to 650 °C": "no growth of NiSi"}}, "one_simulated_cycle": {"about": "Cycle 100 of rev-vdW-DF2's simulation at 400 °C, on each nm². Only the largest amounts are given.", "doses": [{"dose": "Ni(PF3)4", "gases_given_off_less_taken_up": {"SiCl2(g)": 0.007}, "left_after_its_purge": {"Si*": 2.6}, "change_in_solids": {}}, {"dose": "SiH2Cl2", "gases_given_off_less_taken_up": {"SiH2Cl2(g)": -16, "H2(g)": 16, "SiCl2(g)": 16, "HCl(g)": 0.065}, "left_after_its_purge": {"Si*": 2.6}, "change_in_solids": {"NiSi2(s)": 0.044, "NiSi(s)": -0.044}}]}, "simulated_window_up_to_400_°C": {"rev-vdW-DF2": "none", "r²SCAN+rVV10": "none", "optB88-vdW": "none", "RPBE": "none", "agreement": "No functional has one.", "rev-vdW-DF2, if every adsorbate crowds every other": "none", "rev-vdW-DF2, if a metal atom can join or leave the film with one halogen, as at a kink": "none"}}